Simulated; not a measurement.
{"formula": "FeGaRuO6", "space_group": "P-31c", "property": "band gap", "method": {"name": "HSE06, without phonons or spin–orbit coupling", "program": "dft", "known_error": "In our tests HSE06 and r²SCAN disagreed on which magnets are half-metals, as on Co₂MnSi and Co₂FeSi, and we have no test of one spin's gap against measurement."}, "notes": ["HSE06 exaggerates a metal's splitting of the spins, and can make a half-metal of one that really has no such gap, or no moments.", "The calculation keeps the crystal's symmetry, so it could miss a gap that needs orbitals or charges to order, or atoms to pair.", "Spin–orbit coupling, which is left out, can open a gap in a partly filled 4d or 5d shell.", "An atomic sphere holds only a third to three quarters of a 4d or 5d ion's spin.", "The remaining notes are on the crystal's structure and ground state.", "r²SCAN+U can choose the wrong magnetic order, or give one to a crystal that really has none."], "caution": "The crystal's structure or ground state is in some doubt; see the notes after the results.", "values": {"band_gap_eV": 0.0, "gap_of_one_spin_eV": 1.64, "sizes_of_the_largest_moments_within_atomic_spheres_μB": {"Fe": 4.05, "Ru": 1.16}}, "structure": {"cell": {"a": 4.961, "c": 8.637}, "sites": [["Fe", "2b", 0, 0, 0], ["Ga", "2c", "1/3", "2/3", 0.25], ["Ru", "2d", "2/3", "1/3", 0.25], ["O", "12i", 0.0078, 0.3479, 0.6286]], "relaxed_in": "r²SCAN+U (U = 2.5 eV on Fe)", "starting_structure": "a calculated one from the Alexandria database"}, "ground_state": {"method": "r²SCAN+U", "program": "dft", "energy_above_hull_meV_per_atom": 100, "band_gap_eV": 0.0, "magnetic_order": "ferrimagnetic"}, "notes_on_the_results": {"notes": ["The valence and conduction bands overlap, by at least 0.41 eV.", "It is a half-metal in HSE06: the majority spin has a gap of 1.64 eV, with the Fermi level about 0.6 eV above the gap's lower edge.", "In r²SCAN+U it is a half-metal too.", "The remaining notes are on the crystal's structure and ground state.", "The Ru ions lie on a symmetry axis and, by a rough count from the net moment, may have their d level partly filled. Uniform strains that split it led to no clearly lower state, but no run started from a Jahn–Teller distortion that alternates from ion to ion. So r²SCAN+U could have missed a gap that needs such a distortion, or an order of the orbitals or charges.", "The crystal comes out as a metal with its U, which suits insulators: a U favours moments, and an order of charges or orbitals that would open a gap can be missed.", "The ground state leaves out spin–orbit coupling, which is strong on Ru, and can change or remove the moments, and with them the order and any gap."]}, "run_times": {"this_property": ["HSE06 single point with band energies, 2 runs (18 atoms, 96 k-points, bands at 6 k-points, spin-polarised): 5.1 to 6.4 min each on 16 vCPUs (AMD EPYC).", "PBEsol+U single point, 6 runs (18 atoms, 18 k-points, spin-polarised): 10 to 18 s each on 4 vCPUs (AMD EPYC), summing to 79 s.", "PBEsol+U search for the lowest filling of the orbitals (18 atoms, 18 k-points, spin-polarised, light settings): 7 s on 4 vCPUs (AMD EPYC).", "Together these used 3.2 vCPU-hours."]}}